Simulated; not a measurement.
{"formula": "Mg3CdTe4", "space_group": "P-43m", "property": "point defect", "of": {"defect": "Mg on Cd's site"}, "method": {"name": "DD-RSH-CAM supercell at one k-point, with the atoms relaxed from where r²SCAN+rVV10 left them after a search in PBEsol, and corrected for its size, with r²SCAN+rVV10's changes of energy in a larger supercell of 96 atoms", "program": "VASP 6.6.1, with our DFT code for the band gap and the permittivities, and pydefect 0.10.1 for the correction", "known_error": "This sort of defect wasn't checked systematically, but donors' levels deeper than 0.1 eV were 0.4 eV from measured ones on average, and anion vacancies' 0.2 eV; those tests had no larger supercell and no relaxation in the hybrid."}, "notes": ["Charges from +2 to −2 were calculated, in a supercell of 48 atoms whose images lie 11.2 Å apart. There, at one mean-value k-point, away from Γ, VASP relaxed 14 defect structures with PBEsol, and then, with r²SCAN+rVV10, the best at each charge that the defect held. A relaxation stops, often at its first step in the second functional, once it is predicted to gain under 4 meV more in the first or 8 meV in the second, and that gain is counted. One that runs out of steps may have up to 50 meV left. The size correction (after Kumagai and Oba) uses a static permittivity of 7.9.", "An electron that might trap itself beside it wasn't sought. Places off the site weren't searched at a charge of 0, and so small an ion may lie lower at one. Only the nearest neighbours are listed, so longer bonds may be left out.", "The remaining notes are on the crystal's structure and ground state.", "The gap in r²SCAN+rVV10 is typically 20 to 30% too narrow, by our tests.", "With spin–orbit coupling a gap in r²SCAN+rVV10 is usually too narrow, so it needn't be nearer the real one than the gap without."], "values": {"host_band_gap_eV": 3.34, "stable_charges": [0], "transition_levels": []}, "structure": {"cell": {"a": 6.458}, "sites": [["Mg", "3c", 0, 0.5, 0.5], ["Cd", "1a", 0, 0, 0], ["Te", "4e", 0.253, 0.253, 0.253]], "relaxed_in": "r²SCAN+rVV10", "starting_structure": "an ordered model of a disordered alloy, made by putting other elements into a structure from the Materials Project or the Crystallography Open Database and relaxing it with the learned potential PET-OMat"}, "ground_state": {"method": "r²SCAN+rVV10", "program": "our DFT code", "energy_above_hull_meV_per_atom": 2, "magnetic_order": "none"}, "notes_on_the_results": {"notes": ["VASP then relaxed the perfect cell and two of the defect's structures in DD-RSH-CAM, on the same lattice but without dispersion forces. The perfect cell's atoms moved by up to 0.02 Å, which gained 0.01 eV, and the defect's structures were given the same moves beforehand. The valence-band top is the perfect cell's highest level, moved by r²SCAN's step from its k-point to the true top. The gap of 3.34 eV is DD-RSH-CAM's by our DFT code on r²SCAN's structure, less the 0.04 eV by which relaxing narrowed it at the cell's k-point. These values leave out spin–orbit coupling, which narrows the ground state's gap by 0.26 eV. DD-RSH-CAM's share of exact exchange falls from 100% at short range to 18% at long range, which is the inverse of the crystal's electronic permittivity, and is half way between at 0.4 Å.", "With r²SCAN+rVV10, VASP also relaxed the states that are stable or nearly so in a larger supercell, of 96 atoms whose images lie 15.8 Å apart, and corrected them likewise. That changed their energies by 0.00 eV at 0. DD-RSH-CAM wasn't run in that cell, and its energies at those charges are given the same changes.", "The defect is neutral at every Fermi level, with no level found in the gap. No positive state was found to be stable in the gap (though the crossing (+2/0) lies only 0.03 eV inside the valence band). No negative state was found to be stable in the gap.", "Counting from the valence-band top, the study from r²SCAN+rVV10's energies, in HSE06's gap of 2.8 eV, has no level in the gap.", "At a charge of 0, it has 4 Te at 2.78 Å, where Cd had 4 Te at 2.85 Å.", "At a charge of +2 it can rearrange, but the best such structure that was found misses being stable by 0.07 eV where it comes nearest: it has 4 Te at 2.67 to 2.86 Å, where Cd had 4 Te at 2.85 Å, and lies 0.5 Å off the site, and 2 Te atoms have moved 1.0 Å off their sites.", "The defect's own relaxation in DD-RSH-CAM gained 0.04 eV at +2 and 0.02 eV at 0."]}, "run_times": {"this_property": ["Our DFT code, r²SCAN DFPT permittivity and Born charges with their ground state (8 atoms, 54 k-points, further k-points of its own for the field's response): 31 s on 4 vCPUs (AMD EPYC).", "Our DFT code, RPA@r²SCAN dielectric matrix at one q-point with its ground state (8 atoms, 4 k-points, 1,124 empty bands, 150 eV screening cutoff): 26 s on 16 vCPUs (Intel Xeon).", "Our DFT code, DD-RSH-CAM single point (8 atoms, 32 k-points): 12 s on 16 vCPUs (AMD EPYC).", "Our DFT code, r²SCAN single point, 2 runs (8 atoms): 12 s (32 k-points) and 12 s (128 k-points) on 4 vCPUs (Intel Xeon).", "Our DFT code, r²SCAN single point with band energies, 3 runs (8 atoms): from 7 s (5×5×5 k-mesh, bands at 4 k-points) to 13 s (32 k-points, bands at 19 k-points) on 4 vCPUs (Intel Xeon), summing to 28 s.", "Our DFT code, HSE06 single point (8 atoms, 32 k-points): 16 s on 16 vCPUs (AMD EPYC).", "Our DFT code, r²SCAN DFPT Γ-point phonons, permittivity and Born charges with their ground state (8 atoms, 54 k-points, further k-points of its own for the field's response): 99 s on 4 vCPUs (Intel Xeon 6975P-C).", "pydefect, finite-size charge corrections, 18 runs: 2 to 4 s each on 4 vCPUs, summing to 51 s.", "Its runs, timed or not, include those on the perfect crystal, and the semilocal search for the defect's structures."]}}